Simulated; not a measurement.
{"formula": "MgSiP2", "space_group": "I-42d", "property": "point defect", "of": {"defect": "Li on Mg's site"}, "method": {"name": "DD-RSH-CAM supercell at one k-point, with the atoms held where r²SCAN left them after a search in PBEsol, and corrected for its size", "program": "VASP 6.6.1, with our DFT code for the band gap and the permittivities, and pydefect 0.10.1 for the correction", "known_error": "Four deep acceptors' levels were 0.4 to 1.2 eV deeper than measured."}, "notes": ["Charges from +3 to −1 were calculated, in a supercell of 48 atoms whose images lie 10.4 Å apart. There, at one mean-value k-point, away from Γ, VASP relaxed 14 defect structures with PBEsol, and then, with r²SCAN, the best at each charge that the defect held. A relaxation stops, often at its first step in the second functional, once it is predicted to gain under 4 meV more in the first or 8 meV in the second, and that gain is counted. One that runs out of steps may have up to 50 meV left. The size correction (after Kumagai and Oba) uses a static permittivity of 10.0 to 10.4 by axis.", "Only the nearest neighbours are listed, so longer bonds may be left out.", "The remaining notes are on the crystal's structure and ground state.", "The gap in r²SCAN is typically 20 to 30% too narrow, by our tests."], "values": {"host_band_gap_eV": 2.18, "stable_charges": [0, -1], "further_charges_may_be_stable": true, "transition_levels": [{"charges": "0/-1", "above_valence_band_eV": 0.48, "below_conduction_band_eV": 1.7}]}, "structure": {"cell": {"a": 5.722, "c": 10.192}, "sites": [["Mg", "4a", 0, 0, 0], ["Si", "4b", 0, 0, 0.5], ["P", "8d", 0.2927, 0.25, 0.125]], "relaxed_in": "r²SCAN", "starting_structure": "a calculated one from the Open Quantum Materials Database"}, "ground_state": {"method": "r²SCAN", "program": "our DFT code", "energy_above_hull_meV_per_atom": 0, "magnetic_order": "none"}, "notes_on_the_results": {"notes": ["VASP then ran DD-RSH-CAM on three of the defect's structures and on the perfect cell, with the atoms held. Those are the states that were stable in r²SCAN or might become so, and the hybrid hasn't tested any other charge. The valence-band top is the perfect cell's highest level, moved by r²SCAN's step from its k-point to the true top, and the gap of 2.2 eV is DD-RSH-CAM's by our DFT code. DD-RSH-CAM's share of exact exchange falls from 100% at short range to 13% at long range, which is the inverse of the crystal's electronic permittivity, and is half way between at 0.4 Å.", "As the Fermi level rises through the gap, the defect's charge goes from 0 to −1. (0/−1) lies 0.48 eV above the valence-band top and 1.70 eV below the conduction-band bottom. No positive state was found to be stable in the gap (but no starting structure put a second hole into the first one's distortion).", "Counting from the valence-band top, the study from r²SCAN's energies, in HSE06's gap of 2.0 eV, has (0/−1) at 0.46 eV. That puts (0/−1) 1.54 eV below HSE06's conduction-band bottom. That study's energy at a charge of 0 isn't plain r²SCAN's, whose self-interaction tends to spread a carrier. The trapped hole's energy is taken from its orbital, as calculated in the same structure without that carrier.", "At a charge of −1, it has 4 P at 2.49 Å, where Mg had 4 P at 2.54 Å. At a charge of 0, with one unpaired electron and 47% of the atoms' spin on one P, it has 4 P at 2.44 to 2.69 Å, where Mg had 4 P at 2.54 Å.", "With self-interaction taken out, the study in r²SCAN traps a hole 0.46 eV from the valence-band top, at a charge of 0. Methods can differ by half an eV or more on such a carrier, even on one structure."]}, "run_times": {"this_property": ["Our DFT code, r²SCAN DFPT permittivity and Born charges with their ground state (8 atoms, 5×5×5 k-mesh, 5×5×5 k-mesh for the density and further k-points of its own for the field's response): 10 s on 16 vCPUs (AMD EPYC).", "Our DFT code, RPA@r²SCAN dielectric matrix at one q-point with its ground state (8 atoms, 4 k-points, 696 empty bands, 150 eV screening cutoff): 8 s on 16 vCPUs (AMD EPYC).", "Our DFT code, DD-RSH-CAM single point (8 atoms, 75 k-points): 20 s on 16 vCPUs (AMD EPYC).", "Our DFT code, DD-RSH-CAM's screened stand-in single point with band energies (8 atoms, 75 k-points, bands at 4 k-points): 37 s on 16 vCPUs (AMD EPYC).", "Our DFT code, r²SCAN single point (8 atoms, 75 k-points): 5 s on 4 vCPUs (AMD EPYC).", "Our DFT code, HSE06 single point with band energies (8 atoms, 75 k-points, bands at 4 k-points): 31 s on 16 vCPUs (AMD EPYC).", "Our DFT code, r²SCAN single point with band energies (8 atoms, 5×5×5 k-mesh, bands at 4 k-points): 7 s on 4 vCPUs (AMD EPYC).", "Our DFT code, r²SCAN DFPT Γ-point phonons, permittivity and Born charges with their ground state (8 atoms, 5×5×5 k-mesh, 5×5×5 k-mesh for the density and further k-points of its own for the field's response): 1.8 min on 4 vCPUs (Intel Xeon).", "pydefect, finite-size charge corrections, 20 runs: 2 to 3 s each on 4 vCPUs, summing to 42 s.", "Its runs, timed or not, include those on the perfect crystal, and the semilocal search for the defect's structures."]}}